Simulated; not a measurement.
{"formula": "Pt2SnTe3", "space_group": "P-3m1", "property": "plasma frequency and Fermi velocity", "method": {"name": "r²SCAN+rVV10", "program": "The DFT code and BoltzTraP2 26.3.1", "known_error": "In our tests on 28 metals, its plasma frequencies missed the measured ones by 13% in the median and were mostly too high, most of all in the magnets Fe and FeSn, at 1.7 and 2.6 times the measured."}, "notes": ["BoltzTraP2 interpolated the bands from 1584 irreducible k-points. The sums over the Fermi surface are at 300 K, without spin–orbit coupling. The plasma frequency is Drude's, unscreened. All electrons are taken to have one mean free path λ, which isn't calculated. Correlations that make electrons heavier are left out."], "structure": {"cell": {"a": 8.001, "c": 5.321}, "sites": [["Pt", "1a", 0, 0, 0], ["Pt", "3e", 0.5, 0, 0], ["Sn", "2d", "1/3", "2/3", 0.2872], ["Te", "6i", 0.171, 0.829, 0.7443]], "relaxed_in": "r²SCAN+rVV10", "starting_structure": "a calculated one from the Alexandria database"}, "values": {"plasma_frequency_eV": 4.09, "rms_fermi_velocity_1e5_m_per_s": 6.19, "resistivity_times_mean_free_path_1e-16_ohm_m2": 19.7, "lowest_plasma_frequency_eV": 3.22, "highest_plasma_frequency_eV": 4.47, "resistivity_times_mean_free_path_along_best_axis_1e-16_ohm_m2": 16.7, "resistivity_times_mean_free_path_along_worst_axis_1e-16_ohm_m2": 30.7}, "ground_state": {"method": "r²SCAN+rVV10", "program": "dft", "energy_above_hull_meV_per_atom": 77, "magnetic_order": "none"}, "notes_on_the_results": {"notes": ["The plasma frequency is 4.47 eV in the ab plane and 3.22 along c, with a root mean square of 4.09. On their own k-mesh, these sums have 0.41 states per eV and atom at the Fermi level.", "The resistivity times λ is 16.7 × 10⁻¹⁶ Ω m² in the ab plane and 30.7 along c, with a harmonic mean of 19.7."]}, "run_times": {"this_property": ["r²SCAN+rVV10 single point with band energies, 10 runs (12 atoms, 180 k-points): from 15 s (bands at 37 k-points) to 75 s (bands at 320 k-points) on 16 vCPUs, summing to 6.1 min.", "BoltzTraP2, band interpolation and Boltzmann transport, 5 runs (12 atoms): from 5 s (4 bands, 37 irreducible k-points) to 26 s (5 bands, 1,584 irreducible k-points) on 4 vCPUs (AMD EPYC), summing to 52 s.", "Together these used 1.7 vCPU-hours."]}}